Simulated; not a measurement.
{"formula": "PuPdIn", "space_group": "P6_3/mmc", "property": "relaxed structure and formation energy", "method": {"name": "r²SCAN", "program": "dft", "known_error": "On compounds of Pa to Cm in our tests, with or without rVV10, it missed over 50 measured formation enthalpies by 0.07 to 0.08 eV per atom and 147 volumes by 2.2% on average."}, "notes": ["A learned potential took the relaxation's first steps, and DFT finished it. No distortion of lower symmetry was looked for, except any that an order of spins or orbitals brings, so the crystal may be unstable against one.", "The values with spin–orbit coupling rest on a further run, with no atom moved and the spins started along c. All the others leave it out. With Pa to Cm we haven't tested the coupling's effect on the formation energy against measurement, and it can differ much between functionals and between programs.", "The hull is built from a list of measured and predicted phases of these elements, in the same method. Most of those were relaxed by a learned potential and then loosely by DFT, which in a few left the potential's cell as it was.", "In our tests the cohesive energies of 22 transition metals missed by 0.4 eV per atom on average, and a compound carries its elements' errors in proportion.", "In our tests the cohesive energies of Th to Cm missed by up to 1 eV per atom.", "The density takes Pu's mass number as 244.", "The states at the Fermi level are averaged over about 0.1 eV.", "A partly filled 5f shell has several states in r²SCAN, and a calculation can end in one that is up to 0.1 eV per atom above the lowest, with another gap and another ranking of the magnetic orders. In our tests, r²SCAN's volumes for metals with moments on plutonium ran from 6% too small to 10% too large.", "The moments on plutonium are the spins alone, without the orbital moment, which opposes the spin and is usually as large or larger. The real moments on plutonium, and their order, may be quite different, and in many such metals they vanish. With five 5f electrons plutonium's real moment is about 1 μB at most, and with six it is zero, so a larger spin here doesn't mean a larger real moment.", "Plutonium has no stable isotope, so this crystal is radioactive.", "DFT can miss strong correlation in the 5f bands of plutonium, so the real states at the Fermi level may be quite different.", "r²SCAN can give a metal moments that are too large, or that the real one lacks, and can choose the wrong order."], "caution": "Some of these results are doubtful; see the notes after them.", "structure": {"cell": {"a": 4.994, "c": 5.86}, "sites": [["Pu", "2a", 0, 0, 0], ["Pd", "2c", "1/3", "2/3", 0.25], ["In", "2d", "1/3", "2/3", 0.75]], "relaxed_in": "r²SCAN", "before_relaxation": {"source": "a calculated one from the Alexandria database", "space_group": "P6_3/mmc", "cell": {"a": 4.997, "c": 5.842}, "sites": [["Pu", "2a", 0, 0, 0], ["Pd", "2c", "1/3", "2/3", 0.25], ["In", "2d", "1/3", "2/3", 0.75]]}}, "values": {"formation_energy_eV_per_atom": -0.653, "energy_above_hull_meV_per_atom": 38, "cohesive_energy_eV_per_atom": 3.9, "band_gap_eV": 0.0, "states_at_fermi_level_per_eV_per_atom": 0.82, "unenhanced_sommerfeld_coefficient_mJ_per_K2_per_mol_of_atoms": 1.94, "density_g_per_cm3": 12.21, "volume_Å3_per_atom": 21.09, "magnetic_order": "antiferromagnetic", "kind_of_order_is_decided_in_this_method": true, "net_moment_μB_per_formula_unit": 0.0, "formation_energy_with_spin_orbit_eV_per_atom": -0.639, "band_gap_with_spin_orbit_eV": 0.0, "states_at_fermi_level_with_spin_orbit_per_eV_per_atom": 0.89, "dimensions_of_bonding": 3, "is_polar": false, "nearest_neighbours_Å": {"Pd–In": 2.88, "Pu–Pu": 2.93}, "neighbours": {"Pu": "2 Pu at 2.93 Å (180° apart), 6 Pd at 3.23 Å and 6 In at 3.23 Å", "Pd": "5 In (3 at 2.88 and 2 at 2.93 Å) and 6 Pu at 3.23 Å", "In": "5 Pd (3 at 2.88 and 2 at 2.93 Å) and 6 Pu at 3.23 Å"}, "lowest_mixture_of_other_formulas": [{"formula": "Pu2Pd2In", "space_group": "P4/mbm", "share_of_atoms": 0.741, "formation_energy_eV_per_atom": -0.685, "structure_is_from": "the Materials Project"}, {"formula": "PuPdIn5", "space_group": "P4/mmm", "share_of_atoms": 0.259, "formation_energy_eV_per_atom": -0.491, "structure_is_by_analogy": true}], "energy_above_that_mixture_meV_per_atom": -18}, "notes_on_the_results": {"notes": ["The formation energy is relative to distorted δ-Pu (not its usual form, antiferromagnetic in r²SCAN, unlike the real metal), fcc Pd (ferromagnetic in r²SCAN, unlike the real metal; the moments lower that metal by about 10 meV per Pd atom) and tetragonal In.", "The crystal lies 38 meV per atom above another structure of this formula, one built by analogy with a form of CePdIn, in space group P-62m. That structure has a formation energy of −0.691 eV per atom and 22.7 Å³ per atom, and is listed with 9 atoms in its primitive cell. On its own mesh of k-points, that structure's gap is zero in r²SCAN.", "In its magnetic order, a distortion strains the crystal by up to 0.3%, which is averaged out in the structure that is given."]}, "run_times": {"relaxation_and_ground_state": ["The learned potential PET-OMat, first guess at the structure, which DFT may not use (6 atoms): 10 s on 4 vCPUs (AMD EPYC).", "r²SCAN single point, 10 runs (spin-polarised): from 26 s (6 atoms, 294 k-points, light settings) to 8.6 min (12 atoms, 144 k-points, light settings) on 4 vCPUs (Intel Xeon), summing to 21 min.", "r²SCAN single point, 2 runs (spin-polarised): 37 s (12 atoms, 450 k-points) and 63 s (24 atoms, 72 k-points, light settings) on 16 vCPUs.", "r²SCAN relaxation, 5 runs (spin-polarised): from 36 s (6 atoms, 448 k-points, 6 steps) to 11 min (12 atoms, 150 k-points, 9 steps) on 16 vCPUs (Intel Xeon), summing to 17 min.", "r²SCAN relaxation, with its SCF unconverged (12 atoms, 150 k-points, spin-polarised): 2.2 min on 16 vCPUs (Intel Xeon).", "r²SCAN single point with band energies (12 atoms, 450 k-points, bands at 176 k-points, spin-polarised): 60 s on 16 vCPUs (AMD EPYC).", "r²SCAN single point with density of states (12 atoms, 90 k-points, 720-point k-mesh for the density of states, spin-polarised): 29 s on 16 vCPUs (Intel Xeon).", "r²SCAN+SOC single point with density of states (12 atoms, 90 k-points, 720-point k-mesh for the density of states): 9.7 min on 16 vCPUs (Intel Xeon).", "Together these used 9.8 vCPU-hours."]}}